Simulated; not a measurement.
{"formula": "Ba2Pt6GaAl", "space_group": "R-3m", "property": "Bader charges", "method": {"name": "r²SCAN, with Bader's analysis of the density", "program": "our DFT code", "known_error": "In our tests on over 100 crystals, our DFT code's and VASP's mean charges of an element differed by 0.01 e in the median, and by about 0.3 e at most, in perchlorates, where our DFT code's match a calculation with all the electrons."}, "notes": ["A Bader charge is not an oxidation state: in a salt it's usually smaller, and in an alloy it also counts how the atoms share the space.", "Our own script averages the atoms' charges, and gives any maximum of the density on a bond between two like atoms of a non-metal or metalloid to those atoms.", "Electrons between the atoms, as in an electride, count as an atom's unless the density has a maximum there.", "The values leave out spin–orbit coupling."], "values": {"mean_charges_e": {"Ba": 1.38, "Pt": -0.91, "Ga": 0.65, "Al": 2.05}, "mean_basin_volumes_Å3": {"Ba": 25.9, "Pt": 24.7, "Ga": 12.2, "Al": 6.4}}, "structure": {"cell": {"a": 6.79, "c": 16.43}, "sites": [["Ba", "6c", 0, 0, 0.206], ["Pt", "18h", 0.1321, 0.8679, 0.622], ["Ga", "3a", 0, 0, 0], ["Al", "3b", 0, 0, 0.5]], "relaxed_in": "r²SCAN", "starting_structure": "a calculated one from the Alexandria database"}, "ground_state": {"method": "r²SCAN", "program": "our DFT code", "energy_above_hull_meV_per_atom": 76, "magnetic_order": "none"}, "run_times": {"this_property": ["Our DFT code, r²SCAN single point with Bader charges (10 atoms, 432 k-points): 40 s on 4 vCPUs (Intel Xeon)."]}}